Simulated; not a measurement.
{"formula": "Rb4Sc3USe8", "space_group": "R-3m", "property": "magnetic ground state among collinear orders", "method": {"name": "r²SCAN+rVV10", "program": "dft", "known_error": "On compounds of Ce, Yb and the actinides in our tests, it told rightly whether a magnet has a net moment or is an antiferromagnet in 29 of 41, and gave moments to 30 of 43 that have no magnetic order. Its competing phases and elements may have used any of our builds. Put on one zero, their energies agreed within 0.13 meV per atom in nine of ten, but about one magnetic run in fifty ended in another state."}, "notes": ["The moments are spins alone, and a site's is that within a sphere whose radius is about 0.4 of its atom's shortest bond.", "The values with spin–orbit coupling rest on a further run, with no atom moved and the spins started along c. All the others leave it out. A small change in an actinide's spin doesn't show that the coupling matters little.", "The polarisation is averaged over about 0.1 eV.", "A partly filled 5f shell has several states in r²SCAN, and a calculation can end in one that is up to 0.1 eV per atom above the lowest, with another gap and another ranking of the magnetic orders.", "The moments on uranium are the spins alone, without the orbital moment, which opposes the spin and is usually as large or larger. The real moments on uranium, and their order, may be quite different, or they may vanish.", "r²SCAN+rVV10 can give a metal moments that are too large, or that the real one lacks, and can choose the wrong order."], "caution": "Some of these results are doubtful; see the notes after them.", "structure": {"cell": {"a": 8.152, "c": 23.631}, "sites": [["Rb", "3a", 0, 0, 0], ["Rb", "9e", 0.5, 0, 0], ["Sc", "9d", 0.5, 0, 0.5], ["U", "3b", 0, 0, 0.5], ["Se", "6c", 0, 0, 0.2289], ["Se", "18h", 0.1591, 0.8409, 0.1024]], "relaxed_in": "r²SCAN+rVV10", "starting_structure": "a calculated one from the Alexandria database"}, "values": {"magnetic_order": "ferromagnetic", "kind_of_order_is_decided_in_this_method": false, "net_moment_μB_per_formula_unit": 3.0, "magnetisation_T": 0.077, "site_moments_μB": {"Sc": 0.06, "U": 2.49}, "spin_polarisation_at_fermi_level_percent": 91, "whole_band_gap_of_the_insulating_spin_eV": 2.0, "with_spin_orbit": {"sizes_of_spin_moments_μB": {"U": 2.39}, "net_spin_moment_μB_per_formula_unit": 2.86}, "without_it_on_the_same_k_points": {"sizes_of_spin_moments_μB": {"U": 2.49}, "net_spin_moment_μB_per_formula_unit": 3.0}, "list_of_orders": [{"order": "parallel spins", "energy_meV_per_magnetic_atom": 0}, {"order": "spins opposed in none of the U–U pairs at 8.15 Å and all at 9.18 Å", "energy_meV_per_magnetic_atom": 1.1}, {"order": "spins opposed in 2/3 of the U–U pairs at 8.15 Å and half at 9.18 Å", "energy_meV_per_magnetic_atom": 11.4}, {"order": "spins opposed in 2/3 of the U–U pairs at 8.15 Å and 2/3 at 9.18 Å", "energy_meV_per_magnetic_atom": 11.5}]}, "ground_state": {"method": "r²SCAN+rVV10", "program": "dft", "energy_above_hull_meV_per_atom": 17}, "notes_on_the_results": {"notes": ["By their coarse meshes of k-points, the list's energies can be several meV off.", "The magnetic order is undecided, since the lowest states are too close to rank with confidence. One of them has opposed spins and no net moment, and the values are for another.", "This is the lowest state found from six collinear starts. The list's distances and energies, per U, are from rougher runs with fewer k-points, on the structure relaxed from parallel spins. With the full k-points, and relaxed only where that promised a gain, the best other state lies 0.9 meV per U higher. The list leaves out further states, from +11.7 up.", "It is a half-metal, with its gap in the minority spin. The polarisation's average reaches an edge of that gap, so the polarisation isn't a half-metal's 100% in the other spin, and the crystal may only be near one. r²SCAN puts the filled 5f levels of uranium too high and the empty ones too low, which can close a gap, and then makes its magnetic order and spin polarisation unreliable.", "The ground state's bands, in r²SCAN+rVV10, touch or overlap only slightly, and that functional can close a real gap.", "Spin–orbit coupling takes the ground state's density of states at the Fermi level from 0.07 to 0.21 per eV per atom."]}}